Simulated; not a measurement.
{"formula": "Ni2Fe3W(PO4)6", "space_group": "R3", "property": "effective masses", "method": {"name": "r²SCAN+U without spin–orbit coupling or phonons, as the bare bands' conductivity masses, averaged over each edge's carriers at 300 K", "program": "The DFT code and BoltzTraP2 26.3.1"}, "notes": ["A carrier's mass is the harmonic mean over directions.", "The distance to the next band is the least at one k-point, among the states within 0.1 eV of the edge.", "A density-of-states mass is that of one band with both spins which would hold as many carriers.", "Spin–orbit coupling on its heavy atoms can change the masses markedly.", "The moments are held in their order, which a real crystal may have lost at 300 K. Another order, even of nearly the same energy, can halve or double a heavy mass.", "Values are capped at 50 mₑ. A heavier mass is only rough, and the interpolation's noise can make it far too light.", "These masses can depend strongly on the U, and with the same U two codes differed by a quarter in one of our tests. Real carriers in such a crystal may hop as small polarons, which are left out.", "Coordinates of k are in the reciprocal axes of the conventional cell.", "The remaining notes are on the crystal's structure and ground state.", "The gap in r²SCAN+U may be too narrow, but a U on Mo or W can also open a gap in a crystal that is really a metal.", "The magnetic orders were compared without spin–orbit coupling, which is strong on W, and can change which is lowest.", "r²SCAN+U can choose the wrong magnetic order, or give one to a crystal that really has none."], "caution": "Some of these results are doubtful; see the notes after them.", "structure": {"cell": {"a": 8.59, "c": 20.411}, "sites": [["Ni", "3a", 0, 0, -0.0018], ["Ni", "3a", 0, 0, 0.4956], ["Fe", "3a", 0, 0, 0.1394], ["Fe", "3a", 0, 0, 0.3513], ["Fe", "3a", 0, 0, 0.6385], ["W", "3a", 0, 0, 0.8516], ["P", "9b", 0.0048, 0.2959, 0.2443], ["P", "9b", 0.0345, 0.668, 0.4098], ["O", "9b", 0.001, 0.1987, 0.3064], ["O", "9b", 0.0104, 0.8104, 0.8062], ["O", "9b", 0.0121, 0.1793, 0.9176], ["O", "9b", 0.0177, 0.8349, 0.4221], ["O", "9b", 0.1415, 0.4648, 0.8496], ["O", "9b", 0.1442, 0.6793, 0.3508], ["O", "9b", 0.1673, 0.6824, 0.7358], ["O", "9b", 0.1674, 0.4854, 0.236]], "relaxed_in": "r²SCAN+U (U = 2.4 eV on Ni, 2.5 eV on Fe and 3 eV on W)", "starting_structure": "a calculated one from the Materials Project"}, "values": {"electron_mass_mₑ": 18, "electron_masses_by_direction_mₑ": {"in the ab plane": 23, "along c": 13}, "electron_density_of_states_mass_mₑ": 13, "effective_density_of_conduction_states_at_300_K_per_cm3": 1.2e+21, "conduction_bottom_at": "Γ", "distance_to_the_next_conduction_band_of_its_spin_eV": 0.0, "distance_to_the_conduction_bottom_of_the_other_spin_eV": 0.21, "hole_mass_mₑ": "over 50", "hole_masses_by_direction_mₑ": {"in the ab plane": "over 50", "along c": "over 50"}, "hole_density_of_states_mass_mₑ": 17, "effective_density_of_valence_states_at_300_K_per_cm3": 1.8e+21, "valence_top_at": "zone-boundary point k = (0.5, 0, 0.5)", "distance_to_the_next_valence_band_of_its_spin_eV": 0.89, "distance_to_the_valence_top_of_the_other_spin_eV": 0.95}, "ground_state": {"method": "r²SCAN+U", "program": "dft", "energy_above_hull_meV_per_atom": 29, "magnetic_order": "ferrimagnetic", "kind_of_order_is_decided_in_this_method": false}, "notes_on_the_results": {"notes": ["The conduction band comes within 0.02 eV of its bottom at the zone-boundary point k = (0, 0.5, 1) too.", "Two bands of one spin meet at the conduction bottom, to within 5 meV.", "The valence band comes within 0.02 eV of its top at the zone-boundary point k = (0, 0.5, 1) too.", "Holes, whose edge lies at the zone-boundary point k = (0.5, 0, 0.5): 120 mₑ in the ab plane and 5700 along c, with a harmonic mean of 170. Their band comes within 0.02 eV of that edge at the zone-boundary point k = (0, 0.5, 1), where the gap counts as direct. Their density-of-states mass, that of one band with both spins which would hold as many carriers as all their valleys do, is 17.1 mₑ. At the edge's own wavevector, the next band of its spin lies 1.07 eV lower. Among the states within 0.1 eV of the edge, that vertical distance falls to about 0.89 eV. The other spin's edge lies about 0.95 eV lower.", "HSE06 puts the valence top at zone-boundary point k = (0, 0.5, 1), so the holes' masses may differ from these.", "The remaining notes are on the crystal's structure and ground state.", "The magnetic order is undecided, since the lowest states are too close to rank with confidence.", "The ground state's band edges weren't searched for again with spin–orbit coupling, so its gap with that may be too wide."], "on_the_method": {"known_error": "We have no test on magnets or on bands as narrow as its electrons' and holes', whose masses depend strongly on the functional and the U, and whose real carriers often hop as small polarons."}}, "run_times": {"this_property": ["r²SCAN+U single point with band energies, 5 runs (36 atoms, 98 k-points, spin-polarised): from 28 s (bands at 1 k-point) to 6.2 min (bands at 320 k-points) on 16 vCPUs (AMD EPYC), summing to 15 min.", "BoltzTraP2, band interpolation and Boltzmann transport (36 atoms, 14 bands, 124 irreducible k-points): 6 s on 4 vCPUs (AMD EPYC).", "Together these used 3.9 vCPU-hours."]}}